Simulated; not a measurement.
{"formula": "NaCaSiO3(OH)", "space_group": "P2_1", "property": "point defect", "of": {"defect": "interstitial O"}, "method": {"name": "HSE06 supercell at one k-point, with the atoms held where r²SCAN left them after a search in PBEsol, and corrected for its size", "program": "VASP 6.6.1, with our DFT code for the band gap and the permittivities, and pydefect 0.10.1 for the correction"}, "notes": ["Charges from +2 to −2 were calculated, in a supercell of 96 atoms whose images lie 9.8 Å apart. There, at one mean-value k-point, away from Γ, VASP relaxed 16 defect structures with PBEsol, and then, with r²SCAN, the best at each charge that the defect held. A relaxation stops, often at its first step in the second functional, once it is predicted to gain under 4 meV more in the first or 8 meV in the second, and that gain is counted. One that runs out of steps may have up to 50 meV left. The size correction (after Kumagai and Oba) uses a static permittivity of 6.8 to 12.1 by axis.", "Only its likeliest places were calculated, so a lower one may have been missed.", "The remaining notes are on the crystal's structure and ground state.", "The gap in r²SCAN is typically 20 to 30% too narrow, by our tests."], "caution": "Some of these results are doubtful; see the notes after them.", "structure": {"cell": {"a": 5.4, "b": 7.033, "c": 5.453, "beta": 116.46}, "sites": [["Na", "2a", 0.1376, 0, 0.2572], ["Ca", "2a", 0.504, 0.2516, -0.007], ["H", "2a", 0.4603, 0.268, 0.4639], ["Si", "2a", 0.1566, 0.5116, 0.3737], ["O", "2a", 0.1755, 0.0024, 0.802], ["O", "2a", 0.2651, 0.5047, 0.7032], ["O", "2a", 0.2885, 0.6928, 0.2884], ["O", "2a", 0.2888, 0.315, 0.2948]], "relaxed_in": "r²SCAN", "starting_structure": "a measured one from the Crystallography Open Database"}, "values": {"stable_charges": null, "transition_levels": null}, "ground_state": {"method": "r²SCAN", "program": "our DFT code", "energy_above_hull_meV_per_atom": 0, "magnetic_order": "none"}, "notes_on_the_results": {"notes": ["VASP then ran HSE06 on five of the defect's structures and on the perfect cell, with the atoms held. Those are the states that were stable in r²SCAN or might become so, and the hybrid hasn't tested any other charge. The valence-band top is the perfect cell's highest level, moved by r²SCAN's step from its k-point to the true top, and the gap of 6.3 eV is HSE06's by our DFT code.", "Its levels in HSE06 aren't settled, since not every run finished soundly.", "Counting from the valence-band top, the study from r²SCAN's energies, in the same gap, has (+2/+1) at 0.05 eV; (+1/0) at 1.21 eV; (0/−2) at 2.99 eV. Not all of that study's levels are settled.", "These further numbers aren't settled. By HSE06's own states, at +1, 0, −1 and −2, (+1/0) lies 1.10 eV above the valence-band top, and (0/−2) lies 3.08 eV above the valence-band top."], "on_the_method": {"known_error": "This sort of defect wasn't checked systematically, but donors' levels deeper than 0.1 eV were 0.3 eV from measured ones on average, and anion vacancies' 0.5 eV."}}, "run_times": {"this_property": ["Our DFT code, r²SCAN single point (16 atoms, 48 k-points): 11 s on 4 vCPUs (Intel Xeon Platinum 8488C).", "Our DFT code, HSE06 single point with band energies (16 atoms, 32 k-points, bands at 1 k-point): 38 s on 16 vCPUs (AMD EPYC).", "Our DFT code, r²SCAN single point with band energies (16 atoms, 96 k-points, bands at 4 k-points): 22 s on 4 vCPUs (AMD EPYC).", "Our DFT code, r²SCAN DFPT Γ-point phonons, permittivity and Born charges with their ground state (16 atoms, 48 k-points, further k-points of its own for the field's response): 29 s on 16 vCPUs (AMD EPYC).", "pydefect, finite-size charge corrections, 18 runs: 2 to 6 s each on 4 vCPUs, summing to 45 s.", "Its runs, timed or not, include those on the perfect crystal, and the semilocal search for the defect's structures."]}}